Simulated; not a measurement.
{"material": "RuAl(110) on YB-ended YB₂(11−21) (aluminium diboride structure)", "family": "metal films on borides", "design": {"metal": "RuAl(110)", "substrate": "YB2(11-21):YB"}, "interface": "RuAl(110) on YB-ended YB₂(11−21) (aluminium diboride structure)", "metal_structure": "caesium chloride", "model": "A clean film on a clean face, at 0 K. It is strained to a common cell with at least six of its atoms to a layer, and never to a smaller one or a multiple of that, even where the two lattices match, so it usually meets the face at many different sites. The work of adhesion is the work to part them, or twice the metal's surface energy if that is less. The contact angle follows from it by the Young–Dupré equation.", "method": "r²SCAN+rVV10 with PAW at 450 eV, in the DFT code. The learned potential PET-MAD searched for the face's reconstruction and the film's placing, and DFT relaxed the lowest that it found, with the ceramic's lower half held and the film's outer layers rigid. There is no dipole correction. Each material's crystal and surface energy, and an insulator's band edges, were calculated once beforehand, and aren't among this design's timed runs.", "check_against_measurements": {"summary": "The work of adhesion was compared with published wetting, mostly read at second hand (Samsonov 1973, Passerone 2006 and 2007, and others). Nearly all is of liquid drops, whose works were divided by 0.78, the median ratio of the liquids' measured tensions to the calculated surface energies. On 18 pairs, changes were 1.21 J/m² off, against 1.36 for predicting none. All 18 were calculated to wet fully, though 13 were measured at over 90°, perhaps on oxidised faces. Each value is then twice the metal's surface energy, whatever the substrate. With one disputed pair, Cu on TiB₂, the method is no better than predicting no change. The height is unchecked. Those pairs are all on TiB₂, ZrB₂ and HfB₂, so the other borides are unchecked, as are films of Sb, Bi and compounds.", "properties": {"work of adhesion": {"bar": "missed, with an error in a change of 1.21 J/m² where at most 0.45 was allowed, and 55% of signs right where 80% were needed", "least_change_taken_as_resolved": "1.3 J/m²"}}}, "warnings": ["This face's ending names its highest atoms, or an ionic crystal's highest cation, which needn't make up its whole outer plane.", "The film is perfectly ordered, and none of its elements is let gather at a face. Its contact angle is only formal."], "work_of_adhesion_J_per_m2": 3.9, "work_to_part_J_per_m2": 3.9, "work_to_part_before_sides_relax_J_per_m2": 5.22, "work_to_part_by_PET_MAD_J_per_m2": 3.56, "given_back_as_sides_relax_J_per_m2": {"film": 0.36, "ceramic": 0.97}, "contact_angle_degrees": 64, "metal_surface_energy_J_per_m2": 2.7, "ceramic_surface_energy_mean_of_both_faces_J_per_m2": 2.2, "first_layer_above_highest_ceramic_atom_angstrom": 1.59, "first_layer_to_nearest_ceramic_atom": {"Al–Y": {"least_angstrom": 2.85, "mean_angstrom": 3.07, "film_atoms": 6, "film_atoms_near_the_least": 5, "near_means_within_angstrom": 0.35}, "Al–B": {"least_angstrom": 2.25, "mean_angstrom": 2.55, "film_atoms": 6, "film_atoms_near_the_least": 5, "near_means_within_angstrom": 0.35}, "Ru–Y": {"least_angstrom": 2.76, "mean_angstrom": 2.99, "film_atoms": 6, "film_atoms_near_the_least": 4, "near_means_within_angstrom": 0.35}, "Ru–B": {"least_angstrom": 2.01, "mean_angstrom": 2.2, "film_atoms": 6, "film_atoms_near_the_least": 5, "near_means_within_angstrom": 0.35}}, "in_the_top_angstrom_of_a_cell_of_the_bare_face": "2 B and 1 Y", "area_angstrom2": 71.8, "film_principal_strains": [-0.0038, -0.0416], "angle_as_laid_between_film_shortest_in_plane_bond_and_face_shortest_repeat_degrees": 0.0, "k_mesh": [5, 2, 1], "crystals": ["YB₂ is indexed in P6/mmm, with a = 3.294 Å, c = 3.857 Å, as DFT relaxed it. It started from the Crystallography Open Database's entry 1510853, which PET-MAD relaxed first.", "RuAl is indexed in Pm-3m, with a = 2.977 Å, as DFT relaxed it. It started from the Crystallography Open Database's entry 1527371, which PET-MAD relaxed first."], "structure_relaxed_by_PET_MAD": {"cell_angstrom": [[1.863, 4.718, 0.0], [-13.355, 4.718, 0.0], [0.0, 0.0, 27.421]], "elements": ["Y", "Y", "Y", "B", "B", "B", "B", "B", "B", "Y", "Y", "Y", "B", "B", "B", "B", "B", "B", "Y", "Y", "Y", "B", "B", "B", "B", "B", "B", "Y", "Y", "Y", "B", "B", "B", "B", "B", "B", "Y", "Y", "Y", "B", "B", "B", "B", "B", "B", "Y", "Y", "Y", "B", "B", "B", "B", "B", "B", "Al", "Al", "Al", "Al", "Al", "Al", "Ru", "Ru", "Ru", "Ru", "Ru", "Ru", "Al", "Al", "Al", "Al", "Al", "Al", "Ru", "Ru", "Ru", "Ru", "Ru", "Ru", "Al", "Al", "Al", "Al", "Al", "Al", "Ru", "Ru", "Ru", "Ru", "Ru", "Ru", "Al", "Al", "Al", "Al", "Al", "Al", "Ru", "Ru", "Ru", "Ru", "Ru", "Ru"], "positions_angstrom": [[-1.234, 2.607, 5.5], [-6.306, 2.607, 5.5], [-9.516, 7.325, 5.5], [0.433, 4.78, 6.445], [-4.639, 4.78, 6.445], [-9.712, 4.78, 6.445], [-3.678, 3.37, 6.446], [-8.751, 3.37, 6.446], [-11.96, 8.088, 6.446], [-2.147, 5.439, 6.98], [-7.219, 5.439, 6.98], [-12.292, 5.439, 6.98], [-1.477, 1.304, 7.788], [-4.687, 6.022, 7.788], [-9.759, 6.022, 7.788], [-2.546, 2.871, 7.791], [-7.619, 2.871, 7.791], [-10.828, 7.589, 7.791], [-0.023, 3.443, 8.577], [-5.096, 3.443, 8.577], [-8.306, 8.161, 8.577], [-2.536, 4.026, 9.304], [-7.609, 4.026, 9.304], [-10.818, 8.744, 9.304], [-0.397, 0.88, 9.304], [-3.606, 5.598, 9.304], [-8.679, 5.598, 9.304], [-2.92, 1.466, 10.041], [-6.147, 6.172, 10.025], [-11.202, 6.182, 10.036], [-1.464, 3.626, 10.788], [-6.59, 3.583, 10.793], [-9.775, 8.342, 10.822], [-0.385, 2.037, 10.827], [-5.47, 1.987, 10.792], [-8.686, 6.702, 10.813], [1.064, 4.228, 11.82], [-4.053, 4.152, 11.685], [-9.103, 4.124, 11.799], [-1.462, 4.834, 12.21], [-6.57, 4.79, 12.184], [-11.614, 4.84, 12.276], [-2.617, 5.309, 13.627], [-7.51, 5.436, 13.667], [-12.553, 5.74, 13.724], [-1.853, 2.405, 13.121], [-6.848, 2.119, 13.082], [-9.999, 6.956, 13.09], [0.706, 1.59, 12.112], [-2.576, 6.22, 12.148], [-7.635, 6.188, 12.12], [-0.686, 4.742, 13.806], [-5.989, 4.526, 13.813], [-10.956, 4.62, 13.899], [-13.184, 8.015, 15.509], [-10.409, 8.761, 15.616], [-14.132, 12.078, 15.82], [-19.703, 10.693, 15.625], [-16.842, 11.418, 15.652], [-20.725, 14.512, 15.487], [-12.283, 10.355, 15.257], [-11.338, 6.379, 15.452], [-15.041, 9.715, 15.533], [-18.734, 13.077, 15.363], [-17.739, 9.077, 15.12], [-21.668, 12.2, 15.284], [-13.599, 10.1, 17.697], [-10.804, 10.83, 17.668], [-16.469, 9.35, 17.719], [-20.28, 12.534, 17.64], [-17.41, 13.343, 17.639], [-23.116, 11.685, 17.635], [-11.731, 8.475, 17.658], [-22.202, 14.041, 17.645], [-14.529, 7.742, 17.703], [-18.341, 10.976, 17.65], [-15.532, 11.716, 17.736], [-21.199, 10.173, 17.629], [-13.117, 8.157, 19.815], [-10.27, 8.943, 19.815], [-14.101, 12.088, 19.815], [-19.794, 10.516, 19.815], [-16.947, 11.302, 19.815], [-20.778, 14.448, 19.815], [-12.185, 10.516, 19.816], [-11.202, 6.584, 19.816], [-15.032, 9.73, 19.816], [-18.863, 12.875, 19.816], [-17.879, 8.943, 19.816], [-21.709, 12.088, 19.816], [-13.609, 10.123, 21.92], [-10.762, 10.909, 21.92], [-16.456, 9.336, 21.92], [-20.286, 12.482, 21.92], [-17.439, 13.268, 21.92], [-23.133, 11.695, 21.92], [-11.693, 8.55, 21.921], [-22.201, 14.054, 21.921], [-14.54, 7.764, 21.921], [-18.371, 10.909, 21.921], [-15.524, 11.695, 21.921], [-21.218, 10.123, 21.921]]}, "structure_relaxed_by_DFT": {"cell_angstrom": [[1.863, 4.718, 0.0], [-13.355, 4.718, 0.0], [0.0, 0.0, 27.421]], "elements": ["Y", "Y", "Y", "B", "B", "B", "B", "B", "B", "Y", "Y", "Y", "B", "B", "B", "B", "B", "B", "Y", "Y", "Y", "B", "B", "B", "B", "B", "B", "Y", "Y", "Y", "B", "B", "B", "B", "B", "B", "Y", "Y", "Y", "B", "B", "B", "B", "B", "B", "Y", "Y", "Y", "B", "B", "B", "B", "B", "B", "Al", "Al", "Al", "Al", "Al", "Al", "Ru", "Ru", "Ru", "Ru", "Ru", "Ru", "Al", "Al", "Al", "Al", "Al", "Al", "Ru", "Ru", "Ru", "Ru", "Ru", "Ru", "Al", "Al", "Al", "Al", "Al", "Al", "Ru", "Ru", "Ru", "Ru", "Ru", "Ru", "Al", "Al", "Al", "Al", "Al", "Al", "Ru", "Ru", "Ru", "Ru", "Ru", "Ru"], "positions_angstrom": [[-1.234, 2.607, 5.5], [-6.306, 2.607, 5.5], [-9.516, 7.325, 5.5], [0.433, 4.78, 6.445], [-4.639, 4.78, 6.445], [-9.712, 4.78, 6.445], [-3.678, 3.37, 6.446], [-8.751, 3.37, 6.446], [-11.96, 8.088, 6.446], [-2.147, 5.439, 6.98], [-7.219, 5.439, 6.98], [-12.292, 5.439, 6.98], [-1.477, 1.304, 7.788], [-4.687, 6.022, 7.788], [-9.759, 6.022, 7.788], [-2.546, 2.871, 7.791], [-7.619, 2.871, 7.791], [-10.828, 7.589, 7.791], [-0.023, 3.443, 8.577], [-5.096, 3.443, 8.577], [-8.306, 8.161, 8.577], [-2.536, 4.026, 9.304], [-7.609, 4.026, 9.304], [-10.818, 8.744, 9.304], [-0.397, 0.88, 9.304], [-3.606, 5.598, 9.304], [-8.679, 5.598, 9.304], [-2.925, 1.473, 10.034], [-6.149, 6.164, 10.022], [-11.21, 6.181, 10.017], [-1.471, 3.621, 10.774], [-6.592, 3.574, 10.776], [-9.773, 8.332, 10.8], [-0.394, 2.028, 10.781], [-5.5, 1.966, 10.783], [-8.703, 6.7, 10.792], [1.068, 4.222, 11.775], [-4.06, 4.128, 11.697], [-9.116, 4.129, 11.756], [-1.452, 4.82, 12.185], [-6.586, 4.758, 12.172], [-11.632, 4.831, 12.248], [-2.624, 5.325, 13.605], [-7.548, 5.404, 13.663], [-12.56, 5.86, 13.695], [-1.792, 2.367, 13.082], [-6.883, 2.11, 13.054], [-10.01, 6.977, 13.06], [0.709, 1.619, 12.082], [-2.592, 6.217, 12.136], [-7.62, 6.197, 12.117], [-0.68, 4.728, 13.762], [-6.004, 4.521, 13.795], [-10.996, 4.671, 13.863], [-13.176, 8.003, 15.495], [-10.385, 8.757, 15.621], [-14.124, 12.057, 15.789], [-19.685, 10.662, 15.617], [-16.827, 11.402, 15.619], [-20.728, 14.511, 15.466], [-12.272, 10.346, 15.252], [-11.335, 6.387, 15.434], [-15.024, 9.688, 15.489], [-18.738, 13.042, 15.339], [-17.736, 9.072, 15.088], [-21.637, 12.191, 15.223], [-13.594, 10.092, 17.662], [-10.794, 10.814, 17.641], [-16.463, 9.332, 17.672], [-20.275, 12.503, 17.609], [-17.403, 13.328, 17.607], [-23.118, 11.669, 17.604], [-11.727, 8.457, 17.634], [-22.187, 14.017, 17.604], [-14.52, 7.733, 17.664], [-18.332, 10.965, 17.621], [-15.528, 11.699, 17.694], [-21.201, 10.15, 17.588], [-13.111, 8.148, 19.764], [-10.265, 8.934, 19.764], [-14.095, 12.079, 19.764], [-19.789, 10.506, 19.764], [-16.942, 11.293, 19.764], [-20.772, 14.438, 19.764], [-12.18, 10.506, 19.764], [-11.196, 6.575, 19.764], [-15.027, 9.72, 19.764], [-18.857, 12.866, 19.764], [-17.873, 8.934, 19.764], [-21.704, 12.079, 19.764], [-13.603, 10.113, 21.869], [-10.756, 10.9, 21.869], [-16.45, 9.327, 21.869], [-20.28, 12.472, 21.869], [-17.434, 13.259, 21.869], [-23.127, 11.686, 21.869], [-11.688, 8.541, 21.869], [-22.196, 14.045, 21.869], [-14.535, 7.754, 21.869], [-18.365, 10.9, 21.869], [-15.518, 11.686, 21.869], [-21.212, 10.113, 21.869]]}, "notes_on_the_results": {"warnings": ["The ceramic's top, from which the height is taken, is at its highest B, and 0.29 Å above the bare face's. Of the atoms in its outer 1 Å, 6 of 6 B have risen by 0.19 to 0.52 Å and 3 of 3 Y have sunk by 0.46 to 0.49 Å."]}, "run_times": ["search of a film's placings with PET-MAD (102 atoms): 93 s on 16 vCPUs (AMD EPYC).", "r²SCAN+rVV10 relaxation of a slab, 5 runs (48 to 102 atoms): 68 to 605 s each on 16 vCPUs (AMD EPYC, Intel Xeon)."]}